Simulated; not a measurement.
{"formula": "Zn3MnSe4", "space_group": "I-42m", "property": "refractive index and optical absorption", "method": {"name": "r²SCAN by independent particles, moved to HSE06's gap, without excitons, local fields, phonons or spin–orbit coupling", "program": "dft", "known_error": "We have no test on magnets, and in our tests on 54 other crystals with direct gaps over 1.2 eV, it missed the refractive index measured below the gap by 3% on average."}, "notes": ["In a magnet one shift for all transitions is crude, and those within an ion's own shell, which colour many such crystals, are missing.", "The onsets share the error of HSE06's gap. In our tests on eight chalcogenides of divalent manganese, HSE06 missed the measured gap by 0.3 eV on average, and was about 1 eV too narrow in the one oxide.", "The remaining notes are on the crystal's structure and ground state.", "r²SCAN can choose the wrong magnetic order, or give one to a crystal that really has none."], "caution": "Some of these results are doubtful; see the notes after them.", "structure": {"cell": {"a": 5.72, "c": 11.429}, "sites": [["Zn", "2a", 0, 0, 0], ["Zn", "4d", 0, 0.5, 0.25], ["Mn", "2b", 0, 0, 0.5], ["Se", "8i", 0.2444, 0.2444, 0.1273]], "relaxed_in": "r²SCAN", "starting_structure": "a guess, made by putting other elements into another crystal's structure, and relaxing or resizing it with learned potentials"}, "values": {"refractive_index_at_long_wavelengths": 2.44, "electronic_permittivity": 5.93, "refractive_index_at_589_nm": 2.6, "refractive_index_at_589_nm_by_polarisation": {"across c": 2.6, "along c": 2.61}, "birefringence_at_long_wavelengths": 0.001, "birefringence_at_589_nm": 0.008, "abbe_number": null, "onset_of_direct_absorption_at_1_per_μm_eV": 2.59, "onset_above_band_gap_eV": 0.1, "onset_of_direct_absorption_at_10_per_μm_eV": 3.54, "direct_absorption_at_589_nm_per_μm": 0, "efficiency_of_an_ideal_solar_cell_0.5_μm_thick_by_direct_absorption_percent": 10.8}, "ground_state": {"method": "r²SCAN", "program": "dft", "energy_above_hull_meV_per_atom": 12, "magnetic_order": "antiferromagnetic"}, "notes_on_the_results": {"notes": ["Every transition is moved up by 0.63 eV, which makes the least direct gap 2.49 eV, as in HSE06. That is also its band gap.", "The transition across r²SCAN's least direct gap is allowed: its Kane energy 2|p|²/m is 2.61 eV, as a mean over polarisations (1.1 across c and 5.6 along c). Another strong transition lies only 0.12 eV higher, and isn't counted.", "Some polarisation reaches 1 per μm at 2.51 eV, and at 2.64 eV all of them do, a spread of 0.13 eV. By axis, it is first reached at 2.62 eV across c and 2.54 eV along c.", "Up to 9 eV, the mean ε₂, smoothed, has peaks of 8.3 at 5.4 eV and 9.7 at 6.8 eV.", "The mean index rises by 0.1975 from 656 to 486 nm, for an Abbe number of 8.1, which doesn't count, since the crystal absorbs at or near those wavelengths.", "Sunlight (AM1.5G) offers 6.3 mA/cm² above the band gap of 2.49 eV, of which a film 500 nm thick on a mirror, with no reflection at its front, absorbs 5.4. With only the radiative loss of a perfect absorber with that gap, a film's efficiency would be 10.8%.", "The order of its spins splits polarisations that the given structure makes alike, so the spread of the onsets is unsure, and the birefringence may owe something to that order.", "The remaining notes are on the crystal's structure and ground state.", "Without a U, the gap in r²SCAN of a compound with moments on an open d shell can be several times too narrow."]}, "run_times": {"this_property": ["HSE06 single point with band energies (16 atoms, 25 k-points, bands at 4 k-points, spin-polarised): 1.8 min on 16 vCPUs (AMD EPYC).", "r²SCAN single point with independent-particle optics, 2 runs (16 atoms, 128 k-points, spin-polarised): 89 s (1 k-point for the optics, 38 empty bands) and 23 min (80 empty bands) on 16 vCPUs (AMD EPYC).", "Together these used 7.1 vCPU-hours."]}}